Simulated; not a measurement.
{"formula": "BaMg2S3", "space_group": "Immm", "property": "spin–orbit splittings at the band edges", "method": {"name": "r²SCAN with spin–orbit coupling", "program": "dft", "known_error": "In our tests on 11 semiconductors with no atom heavier than tellurium, r²SCAN's split-off energies were typically 5% under the measured ones (in Carrier and Wei, arXiv:cond-mat/0403409), while its gaps are usually too narrow, and its spin splittings have had only one test against measurement (Sakano et al., arXiv:1205.3005)."}, "notes": ["The bands, and so the gap, were made self-consistent with spin–orbit coupling, with no atom moved.", "The crystal has an inversion, which with time reversal keeps every level twofold, so no band's spins are split.", "Coordinates of k are in the reciprocal axes of the conventional cell.", "The remaining notes are on the crystal's structure and ground state.", "The gap in r²SCAN is typically 20 to 30% too narrow, by our tests."], "values": {"r²SCAN_gap_without_the_coupling_eV": 2.4, "r²SCAN_gap_with_the_coupling_eV": 2.4, "valence_top_at": "Γ", "conduction_bottom_at": "zone-boundary point k = (0, 0, 1)", "valence_spin_splitting_meV": 0, "valence_spin_splitting_coefficient_α_eV_Å": 0, "conduction_spin_splitting_meV": 0, "conduction_spin_splitting_coefficient_α_eV_Å": 0}, "structure": {"cell": {"a": 4.102, "b": 5.214, "c": 12.988}, "sites": [["Ba", "2a", 0, 0, 0], ["Mg", "4i", 0, 0, 0.3098], ["S", "2c", 0.5, 0.5, 0], ["S", "4j", 0.5, 0, 0.1996]], "relaxed_in": "r²SCAN", "starting_structure": "a calculated one from the Alexandria database"}, "ground_state": {"method": "r²SCAN", "program": "dft", "energy_above_hull_meV_per_atom": 23, "magnetic_order": "none"}, "notes_on_the_results": {"notes": ["Without the coupling, neither edge is a threefold level that lies clear of the other bands, so no split-off energy is given."]}, "run_times": {"this_property": ["r²SCAN+SOC single point with band energies (6 atoms, 72 k-points, with a search for the band edges over many further k-points): 7 s on 16 vCPUs (AMD EPYC)."]}}